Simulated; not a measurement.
{"material": "amorphous Ta₂O₅ on 4H-SiC", "family": "amorphous insulators on GaN and silicon carbide", "design": {"channel": "4H-SiC", "host": "Ta", "guest": "Ta", "share": 0.1, "nitrogen": 0}, "what": "one periodic stack of amorphous Ta₂O₅ and 4H-SiC(0001), with two interfaces", "formula": "Ta26C120H24O77Si120", "method": "Quenched from the melt with the learned potential PET-MAD, and partly relaxed in r²SCAN with the channel's inner planes held. The barriers use this stack's line-up, HSE06 edges for the channel, and dielectric-dependent PBE0 edges for the vibrating glass. The channel is two mirrored halves, whose backs are capped with hydrogen and face each other across a gap.", "check_against_measurements": {"summary": "Barriers for holes were compared with 18 photoemission values from three groups, mostly of simple oxides on GaN. A change of insulator within one group's values was 0.63 eV off, against 1.03 eV for predicting no change, but among the metal oxides alone it was hardly better than predicting no change. Barriers for electrons failed the same check (1.6 eV off, no better than no change), and oxynitrides, the interface's own dipole and the other properties are unchecked.", "properties": {"barrier for holes": {"bar": "missed, with an error in a change of 0.63 eV, where 0.5 was allowed and predicting no change gives 1.03", "least_change_taken_as_resolved": "0.65 eV"}}, "failed": {"barrier for electrons": "an error in a change of 1.63 eV, against a bar of 0.50 and 1.60 for predicting no change"}}, "caveats": ["The hybrid's gaps of these glasses can miss those of real films by about 2 eV either way. Silica's is 9.9 eV against a measured 8.9 (Afanas'ev and Stesmans, 2000), and MgO's barriers on GaN are 2.3 eV for holes and 0.1 for electrons, against a measured 1.2 and 2.8 (Supardan and colleagues, 2019)."], "caution": "Some of these results are doubtful; see the notes after them.", "quench_ps": 13.8, "barriers_ev": {"electrons": 0.523, "holes": 2.02}, "r2scan_gap_at_one_k_point_ev": 2.62, "largest_force_left_ev_angstrom": 0.053, "structure_from_learned_potential": {"lattice_angstrom": [[9.228, 5.328, 0.0], [-9.228, 5.328, 0.0], [0.0, 0.0, 44.932]], "sites_fractional": [["Si", 0.9952, 0.5019, 0.6107], ["Si", 0.1694, 0.8423, 0.6103], ["Si", 0.9999, 0.0069, 0.6101], ["Si", 0.1666, 0.339, 0.6108], ["Si", 0.3351, 0.6797, 0.6135], ["Si", 0.3375, 0.1752, 0.6092], ["Si", 0.5051, 0.5038, 0.6123], ["Si", 0.6685, 0.8316, 0.611], ["Si", 0.5013, 0.0066, 0.6084], ["Si", 0.6689, 0.3392, 0.6087], ["Si", 0.8353, 0.6709, 0.6095], ["Si", 0.829, 0.1652, 0.6078], ["C", 0.1657, 0.6702, 0.5978], ["C", 0.3342, 0.0062, 0.5951], ["C", 0.1681, 0.1728, 0.5964], ["C", 0.336, 0.5079, 0.5996], ["C", 0.5026, 0.8373, 0.597], ["C", 0.5027, 0.3397, 0.5955], ["C", 0.6667, 0.6672, 0.5958], ["C", 0.8317, 0.9994, 0.5954], ["C", 0.6671, 0.1717, 0.595], ["C", 0.8344, 0.5044, 0.5952], ["C", 0.002, 0.8401, 0.5967], ["C", 0.9994, 0.3362, 0.5963], ["Si", 0.1666, 0.6671, 0.5548], ["Si", 0.3332, 0.001, 0.5536], ["Si", 0.1668, 0.1677, 0.5541], ["Si", 0.3342, 0.502, 0.5553], ["Si", 0.5003, 0.8333, 0.5545], ["Si", 0.5006, 0.3349, 0.5538], ["Si", 0.6662, 0.6662, 0.5541], ["Si", 0.8326, 0.999, 0.5537], ["Si", 0.6665, 0.1674, 0.5533], ["Si", 0.8336, 0.5008, 0.5536], ["Si", 0.0004, 0.8347, 0.5542], ["Si", 0.0002, 0.3342, 0.554], ["C", 0.1667, 0.5, 0.54], ["C", 0.3333, 0.8333, 0.54], ["C", 0.1667, 1.0, 0.54], ["C", 0.3333, 0.3333, 0.54], ["C", 0.5, 0.6667, 0.54], ["C", 0.5, 0.1667, 0.54], ["C", 0.6667, 0.5, 0.54], ["C", 0.8333, 0.8333, 0.54], ["C", 0.6667, 1.0, 0.54], ["C", 0.8333, 0.3333, 0.54], ["C", 0.0, 0.6667, 0.54], ["C", 0.0, 0.1667, 0.54], ["Si", 0.1667, 0.5, 0.4978], ["Si", 0.3333, 0.8333, 0.4978], ["Si", 0.1667, 1.0, 0.4978], ["Si", 0.3333, 0.3333, 0.4978], ["Si", 0.5, 0.6667, 0.4978], ["Si", 0.5, 0.1667, 0.4978], ["Si", 0.6667, 0.5, 0.4978], ["Si", 0.8333, 0.8333, 0.4978], ["Si", 0.6667, 1.0, 0.4978], ["Si", 0.8333, 0.3333, 0.4978], ["Si", 0.0, 0.6667, 0.4978], ["Si", 0.0, 0.1667, 0.4978], ["C", 0.1667, 0.6667, 0.4838], ["C", 0.3333, 0.0, 0.4838], ["C", 0.1667, 0.1667, 0.4838], ["C", 0.3333, 0.5, 0.4838], ["C", 0.5, 0.8333, 0.4838], ["C", 0.5, 0.3333, 0.4838], ["C", 0.6667, 0.6667, 0.4838], ["C", 0.8333, 0.0, 0.4838], ["C", 0.6667, 0.1667, 0.4838], ["C", 0.8333, 0.5, 0.4838], ["C", 0.0, 0.8333, 0.4838], ["C", 0.0, 0.3333, 0.4838], ["Si", 0.1667, 0.6667, 0.4418], ["Si", 0.3333, 0.0, 0.4418], ["Si", 0.1667, 0.1667, 0.4418], ["Si", 0.3333, 0.5, 0.4418], ["Si", 0.5, 0.8333, 0.4418], ["Si", 0.5, 0.3333, 0.4418], ["Si", 0.6667, 0.6667, 0.4418], ["Si", 0.8333, 0.0, 0.4418], ["Si", 0.6667, 0.1667, 0.4418], ["Si", 0.8333, 0.5, 0.4418], ["Si", 0.0, 0.8333, 0.4418], ["Si", 0.0, 0.3333, 0.4418], ["C", 1.0, 0.5, 0.4279], ["C", 0.1667, 0.8333, 0.4279], ["C", 0.0, 0.0, 0.4279], ["C", 0.1667, 0.3333, 0.4279], ["C", 0.3333, 0.6667, 0.4279], ["C", 0.3333, 0.1667, 0.4279], ["C", 0.5, 0.5, 0.4279], ["C", 0.6667, 0.8333, 0.4279], ["C", 0.5, 1.0, 0.4279], ["C", 0.6667, 0.3333, 0.4279], ["C", 0.8333, 0.6667, 0.4279], ["C", 0.8333, 0.1667, 0.4279], ["Si", 1.0, 0.5, 0.3858], ["Si", 0.1667, 0.8333, 0.3858], ["Si", 0.0, 0.0, 0.3858], ["Si", 0.1667, 0.3333, 0.3858], ["Si", 0.3333, 0.6667, 0.3858], ["Si", 0.3333, 0.1667, 0.3858], ["Si", 0.5, 0.5, 0.3858], ["Si", 0.6667, 0.8333, 0.3858], ["Si", 0.5, 1.0, 0.3858], ["Si", 0.6667, 0.3333, 0.3858], ["Si", 0.8333, 0.6667, 0.3858], ["Si", 0.8333, 0.1667, 0.3858], ["C", 0.1667, 0.6667, 0.3717], ["C", 0.3333, 0.0, 0.3717], ["C", 0.1667, 0.1667, 0.3717], ["C", 0.3333, 0.5, 0.3717], ["C", 0.5, 0.8333, 0.3717], ["C", 0.5, 0.3333, 0.3717], ["C", 0.6667, 0.6667, 0.3717], ["C", 0.8333, 0.0, 0.3717], ["C", 0.6667, 0.1667, 0.3717], ["C", 0.8333, 0.5, 0.3717], ["C", 0.0, 0.8333, 0.3717], ["C", 0.0, 0.3333, 0.3717], ["H", 0.1667, 0.6667, 0.3479], ["H", 0.3333, 0.0, 0.3479], ["H", 0.1667, 0.1667, 0.3479], ["H", 0.3333, 0.5, 0.3479], ["H", 0.5, 0.8333, 0.3479], ["H", 0.5, 0.3333, 0.3479], ["H", 0.6667, 0.6667, 0.3479], ["H", 0.8333, 0.0, 0.3479], ["H", 0.6667, 0.1667, 0.3479], ["H", 0.8333, 0.5, 0.3479], ["H", 0.0, 0.8333, 0.3479], ["H", 0.0, 0.3333, 0.3479], ["Si", 0.9988, 0.5011, 0.9999], ["Si", 0.1681, 0.8327, 0.9999], ["Si", 0.9995, 0.9992, 0.9999], ["Si", 0.1643, 0.3305, 0.9997], ["Si", 0.3342, 0.6673, 0.0001], ["Si", 0.3346, 0.1677, 0.9994], ["Si", 0.4988, 0.502, 0.9997], ["Si", 0.6684, 0.833, 1.0], ["Si", 0.4983, 0.9998, 0.9997], ["Si", 0.6634, 0.3313, 0.9994], ["Si", 0.8346, 0.6661, 0.9996], ["Si", 0.8349, 0.1675, 0.9992], ["C", 0.1672, 0.6662, 0.014], ["C", 0.3328, 0.0002, 0.014], ["C", 0.1665, 0.1652, 0.0136], ["C", 0.3311, 0.499, 0.0136], ["C", 0.5015, 0.834, 0.0137], ["C", 0.4993, 0.3352, 0.0137], ["C", 0.668, 0.6665, 0.0138], ["C", 0.8334, 0.0001, 0.0138], ["C", 0.6666, 0.1658, 0.0131], ["C", 0.8311, 0.4987, 0.0135], ["C", 0.0007, 0.833, 0.0135], ["C", 0.9996, 0.3344, 0.0137], ["Si", 0.1669, 0.6665, 0.056], ["Si", 0.3331, 0.0001, 0.0559], ["Si", 0.1667, 0.1662, 0.0558], ["Si", 0.3327, 0.4996, 0.0558], ["Si", 0.5005, 0.8337, 0.0559], ["Si", 0.4999, 0.3338, 0.0557], ["Si", 0.6671, 0.6665, 0.0559], ["Si", 0.8332, 0.0, 0.0559], ["Si", 0.6667, 0.1664, 0.0556], ["Si", 0.8326, 0.4997, 0.0557], ["Si", 0.0002, 0.8334, 0.0558], ["Si", 0.9999, 0.3337, 0.0558], ["C", 0.1667, 0.5, 0.0699], ["C", 0.3333, 0.8333, 0.0699], ["C", 0.1667, 1.0, 0.0699], ["C", 0.3333, 0.3333, 0.0699], ["C", 0.5, 0.6667, 0.0699], ["C", 0.5, 0.1667, 0.0699], ["C", 0.6667, 0.5, 0.0699], ["C", 0.8333, 0.8333, 0.0699], ["C", 0.6667, 1.0, 0.0699], ["C", 0.8333, 0.3333, 0.0699], ["C", 0.0, 0.6667, 0.0699], ["C", 0.0, 0.1667, 0.0699], ["Si", 0.1667, 0.5, 0.1121], ["Si", 0.3333, 0.8333, 0.1121], ["Si", 0.1667, 1.0, 0.1121], ["Si", 0.3333, 0.3333, 0.1121], ["Si", 0.5, 0.6667, 0.1121], ["Si", 0.5, 0.1667, 0.1121], ["Si", 0.6667, 0.5, 0.1121], ["Si", 0.8333, 0.8333, 0.1121], ["Si", 0.6667, 1.0, 0.1121], ["Si", 0.8333, 0.3333, 0.1121], ["Si", 0.0, 0.6667, 0.1121], ["Si", 0.0, 0.1667, 0.1121], ["C", 0.1667, 0.6667, 0.1261], ["C", 0.3333, 0.0, 0.1261], ["C", 0.1667, 0.1667, 0.1261], ["C", 0.3333, 0.5, 0.1261], ["C", 0.5, 0.8333, 0.1261], ["C", 0.5, 0.3333, 0.1261], ["C", 0.6667, 0.6667, 0.1261], ["C", 0.8333, 0.0, 0.1261], ["C", 0.6667, 0.1667, 0.1261], ["C", 0.8333, 0.5, 0.1261], ["C", 0.0, 0.8333, 0.1261], ["C", 0.0, 0.3333, 0.1261], ["Si", 0.1667, 0.6667, 0.1681], ["Si", 0.3333, 0.0, 0.1681], ["Si", 0.1667, 0.1667, 0.1681], ["Si", 0.3333, 0.5, 0.1681], ["Si", 0.5, 0.8333, 0.1681], ["Si", 0.5, 0.3333, 0.1681], ["Si", 0.6667, 0.6667, 0.1681], ["Si", 0.8333, 0.0, 0.1681], ["Si", 0.6667, 0.1667, 0.1681], ["Si", 0.8333, 0.5, 0.1681], ["Si", 0.0, 0.8333, 0.1681], ["Si", 0.0, 0.3333, 0.1681], ["C", 1.0, 0.5, 0.182], ["C", 0.1667, 0.8333, 0.182], ["C", 0.0, 0.0, 0.182], ["C", 0.1667, 0.3333, 0.182], ["C", 0.3333, 0.6667, 0.182], ["C", 0.3333, 0.1667, 0.182], ["C", 0.5, 0.5, 0.182], ["C", 0.6667, 0.8333, 0.182], ["C", 0.5, 1.0, 0.182], ["C", 0.6667, 0.3333, 0.182], ["C", 0.8333, 0.6667, 0.182], ["C", 0.8333, 0.1667, 0.182], ["Si", 1.0, 0.5, 0.2241], ["Si", 0.1667, 0.8333, 0.2241], ["Si", 0.0, 0.0, 0.2241], ["Si", 0.1667, 0.3333, 0.2241], ["Si", 0.3333, 0.6667, 0.2241], ["Si", 0.3333, 0.1667, 0.2241], ["Si", 0.5, 0.5, 0.2241], ["Si", 0.6667, 0.8333, 0.2241], ["Si", 0.5, 1.0, 0.2241], ["Si", 0.6667, 0.3333, 0.2241], ["Si", 0.8333, 0.6667, 0.2241], ["Si", 0.8333, 0.1667, 0.2241], ["C", 0.1667, 0.6667, 0.2382], ["C", 0.3333, 0.0, 0.2382], ["C", 0.1667, 0.1667, 0.2382], ["C", 0.3333, 0.5, 0.2382], ["C", 0.5, 0.8333, 0.2382], ["C", 0.5, 0.3333, 0.2382], ["C", 0.6667, 0.6667, 0.2382], ["C", 0.8333, 0.0, 0.2382], ["C", 0.6667, 0.1667, 0.2382], ["C", 0.8333, 0.5, 0.2382], ["C", 0.0, 0.8333, 0.2382], ["C", 0.0, 0.3333, 0.2382], ["H", 0.1667, 0.6667, 0.262], ["H", 0.3333, 0.0, 0.262], ["H", 0.1667, 0.1667, 0.262], ["H", 0.3333, 0.5, 0.262], ["H", 0.5, 0.8333, 0.262], ["H", 0.5, 0.3333, 0.262], ["H", 0.6667, 0.6667, 0.262], ["H", 0.8333, 0.0, 0.262], ["H", 0.6667, 0.1667, 0.262], ["H", 0.8333, 0.5, 0.262], ["H", 0.0, 0.8333, 0.262], ["H", 0.0, 0.3333, 0.262], ["O", 0.3797, 0.2708, 0.7972], ["O", 0.4393, 0.9427, 0.8225], ["Ta", 0.4988, 0.1994, 0.934], ["O", 0.4221, 0.1501, 0.75], ["Ta", 0.6798, 0.3416, 0.8808], ["O", 0.1573, 0.2095, 0.9064], ["O", 0.3901, 0.3243, 0.7086], ["O", 0.3554, 0.522, 0.9078], ["O", 0.3385, 0.7204, 0.6496], ["O", 0.6672, 0.7041, 0.914], ["O", 0.4908, 0.2111, 0.8524], ["O", 0.5001, 0.9541, 0.755], ["O", 0.1495, 0.1689, 0.7526], ["O", 0.899, 0.2951, 0.6915], ["O", 0.7307, 0.2081, 0.7392], ["Ta", 0.4921, 0.3023, 0.6766], ["Ta", 0.0156, 0.7517, 0.7215], ["O", 0.1497, 0.3115, 0.9637], ["O", 0.6157, 0.2158, 0.7973], ["Ta", 0.0415, 0.8178, 0.8068], ["O", 0.1822, 0.6411, 0.779], ["O", 0.8731, 0.0105, 0.9144], ["Ta", 0.7038, 0.6829, 0.6757], ["O", 0.4814, 0.9966, 0.9632], ["O", 0.7602, 0.9778, 0.736], ["O", 0.9003, 0.1957, 0.7802], ["O", 0.4693, 0.8092, 0.9161], ["O", 0.966, 0.4894, 0.6471], ["O", 0.9318, 0.5549, 0.7115], ["Ta", 0.427, 0.1146, 0.8175], ["O", 0.9915, 0.5145, 0.9637], ["O", 0.7697, 0.28, 0.852], ["Ta", 0.9833, 0.1823, 0.6679], ["Ta", 0.8429, 0.8428, 0.9334], ["Ta", 0.5455, 0.8367, 0.8172], ["O", 0.0383, 0.8101, 0.7615], ["O", 0.7238, 0.5338, 0.8617], ["O", 0.9452, 0.429, 0.8094], ["O", 0.3507, 0.6834, 0.9634], ["O", 0.3587, 0.012, 0.915], ["O", 0.8205, 0.1509, 0.6441], ["O", 0.5075, 0.9224, 0.7013], ["O", 0.8359, 0.672, 0.6455], ["O", 0.0254, 0.345, 0.9101], ["O", 0.609, 0.7188, 0.707], ["Ta", 0.348, 0.8853, 0.672], ["O", 0.6776, 0.4973, 0.6894], ["O", 0.1239, 0.4666, 0.8584], ["O", 0.649, 0.7848, 0.8436], ["Ta", 0.3373, 0.2721, 0.751], ["O", 0.4922, 0.0112, 0.6443], ["Ta", 0.4956, 0.6592, 0.9345], ["Ta", 0.5623, 0.8252, 0.737], ["O", 0.9633, 0.7894, 0.9141], ["O", 0.6713, 0.3428, 0.6453], ["O", 0.8536, 0.1713, 0.963], ["O", 0.1948, 0.8159, 0.7047], ["O", 0.1077, 0.7159, 0.8295], ["O", 0.1911, 0.863, 0.6463], ["O", 0.2988, 0.3602, 0.8516], ["O", 0.2201, 0.9984, 0.8099], ["O", 0.5638, 0.551, 0.8149], ["Ta", 0.7862, 0.2293, 0.8113], ["O", 0.6758, 0.8081, 0.6471], ["O", 0.3595, 0.6643, 0.7313], ["O", 0.395, 0.083, 0.6913], ["O", 0.4941, 0.5237, 0.9636], ["O", 0.5715, 0.7806, 0.7789], ["O", 0.6717, 0.8205, 0.9631], ["Ta", 0.531, 0.0954, 0.7259], ["O", 0.9397, 0.8566, 0.8362], ["O", 0.1716, 0.8205, 0.9635], ["O", 0.9955, 0.0325, 0.6464], ["Ta", 0.8293, 0.4184, 0.6797], ["O", 0.8888, 0.7879, 0.6999], ["O", 0.0711, 0.3872, 0.737], ["Ta", 0.2293, 0.5234, 0.7572], ["O", 0.3658, 0.6437, 0.8238], ["O", 0.8393, 0.6528, 0.8011], ["Ta", 0.3307, 0.8467, 0.934], ["Ta", 0.0021, 0.1942, 0.9347], ["O", 0.8489, 0.6772, 0.9626], ["O", 0.1834, 0.4151, 0.7985], ["O", 0.9858, 0.9951, 0.9632], ["Ta", 0.1359, 0.5552, 0.8214], ["O", 0.8455, 0.4841, 0.9065], ["O", 0.3504, 0.1745, 0.9633], ["O", 0.5241, 0.5016, 0.6493], ["O", 0.1603, 0.6917, 0.9146], ["Ta", 0.7463, 0.6739, 0.8349], ["Ta", 0.3667, 0.4334, 0.8135], ["Ta", 0.8944, 0.1854, 0.739], ["O", 0.3808, 0.4651, 0.7642], ["Ta", 0.9754, 0.6255, 0.9315], ["O", 0.6389, 0.2624, 0.6959], ["Ta", 0.1998, 0.381, 0.8867], ["O", 0.1487, 0.3305, 0.648], ["O", 0.9947, 0.1314, 0.7061], ["O", 0.6484, 0.1965, 0.9087], ["O", 0.5201, 0.3383, 0.9067], ["O", 0.7135, 0.0313, 0.8196], ["O", 0.6464, 0.3172, 0.9634], ["O", 0.3559, 0.2029, 0.6452]]}, "structure_after_r2scan": {"lattice_angstrom": [[9.228, 5.328, 0.0], [-9.228, 5.328, 0.0], [0.0, 0.0, 44.932]], "sites_fractional": [["Si", 0.9937, 0.4975, 0.6105], ["Si", 0.1687, 0.8386, 0.61], ["Si", 0.9992, 0.0033, 0.6098], ["Si", 0.166, 0.3354, 0.6105], ["Si", 0.3338, 0.6745, 0.6127], ["Si", 0.3365, 0.1712, 0.6091], ["Si", 0.5044, 0.5011, 0.6117], ["Si", 0.668, 0.8283, 0.6108], ["Si", 0.5005, 0.0027, 0.6085], ["Si", 0.6671, 0.335, 0.6083], ["Si", 0.8345, 0.667, 0.6092], ["Si", 0.8291, 0.1628, 0.6079], ["C", 0.1643, 0.6665, 0.5976], ["C", 0.3339, 0.0032, 0.5951], ["C", 0.1678, 0.1696, 0.5963], ["C", 0.3351, 0.5044, 0.5993], ["C", 0.5021, 0.8341, 0.5969], ["C", 0.5013, 0.3363, 0.5953], ["C", 0.6667, 0.6648, 0.5955], ["C", 0.831, 0.9969, 0.5955], ["C", 0.6663, 0.168, 0.5951], ["C", 0.8333, 0.5009, 0.595], ["C", 0.0013, 0.8368, 0.5967], ["C", 0.9991, 0.3335, 0.5961], ["Si", 0.1662, 0.6663, 0.5547], ["Si", 0.3332, 0.0006, 0.5536], ["Si", 0.1667, 0.1671, 0.5541], ["Si", 0.3339, 0.5013, 0.5551], ["Si", 0.5004, 0.8329, 0.5544], ["Si", 0.5004, 0.3344, 0.5537], ["Si", 0.6662, 0.6659, 0.5539], ["Si", 0.8324, 0.9986, 0.5538], ["Si", 0.6664, 0.1667, 0.5534], ["Si", 0.8333, 0.5001, 0.5535], ["Si", 0.0003, 0.8342, 0.5542], ["Si", 0.0, 0.3336, 0.554], ["C", 0.1667, 0.5, 0.54], ["C", 0.3333, 0.8333, 0.54], ["C", 0.1667, 1.0, 0.54], ["C", 0.3333, 0.3333, 0.54], ["C", 0.5, 0.6667, 0.54], ["C", 0.5, 0.1667, 0.54], ["C", 0.6667, 0.5, 0.54], ["C", 0.8333, 0.8333, 0.54], ["C", 0.6667, 1.0, 0.54], ["C", 0.8333, 0.3333, 0.54], ["C", 0.0, 0.6667, 0.54], ["C", 0.0, 0.1667, 0.54], ["Si", 0.1667, 0.5, 0.4978], ["Si", 0.3333, 0.8333, 0.4978], ["Si", 0.1667, 1.0, 0.4978], ["Si", 0.3333, 0.3333, 0.4978], ["Si", 0.5, 0.6667, 0.4978], ["Si", 0.5, 0.1667, 0.4978], ["Si", 0.6667, 0.5, 0.4978], ["Si", 0.8333, 0.8333, 0.4978], ["Si", 0.6667, 1.0, 0.4978], ["Si", 0.8333, 0.3333, 0.4978], ["Si", 0.0, 0.6667, 0.4978], ["Si", 0.0, 0.1667, 0.4978], ["C", 0.1667, 0.6667, 0.4838], ["C", 0.3333, 0.0, 0.4838], ["C", 0.1667, 0.1667, 0.4838], ["C", 0.3333, 0.5, 0.4838], ["C", 0.5, 0.8333, 0.4838], ["C", 0.5, 0.3333, 0.4838], ["C", 0.6667, 0.6667, 0.4838], ["C", 0.8333, 0.0, 0.4838], ["C", 0.6667, 0.1667, 0.4838], ["C", 0.8333, 0.5, 0.4838], ["C", 0.0, 0.8333, 0.4838], ["C", 0.0, 0.3333, 0.4838], ["Si", 0.1667, 0.6667, 0.4418], ["Si", 0.3333, 0.0, 0.4418], ["Si", 0.1667, 0.1667, 0.4418], ["Si", 0.3333, 0.5, 0.4418], ["Si", 0.5, 0.8333, 0.4418], ["Si", 0.5, 0.3333, 0.4418], ["Si", 0.6667, 0.6667, 0.4418], ["Si", 0.8333, 0.0, 0.4418], ["Si", 0.6667, 0.1667, 0.4418], ["Si", 0.8333, 0.5, 0.4418], ["Si", 0.0, 0.8333, 0.4418], ["Si", 0.0, 0.3333, 0.4418], ["C", 1.0, 0.5, 0.4279], ["C", 0.1667, 0.8333, 0.4279], ["C", 0.0, 0.0, 0.4279], ["C", 0.1667, 0.3333, 0.4279], ["C", 0.3333, 0.6667, 0.4279], ["C", 0.3333, 0.1667, 0.4279], ["C", 0.5, 0.5, 0.4279], ["C", 0.6667, 0.8333, 0.4279], ["C", 0.5, 1.0, 0.4279], ["C", 0.6667, 0.3333, 0.4279], ["C", 0.8333, 0.6667, 0.4279], ["C", 0.8333, 0.1667, 0.4279], ["Si", 1.0, 0.5, 0.3858], ["Si", 0.1667, 0.8333, 0.3858], ["Si", 0.0, 0.0, 0.3858], ["Si", 0.1667, 0.3333, 0.3858], ["Si", 0.3333, 0.6667, 0.3858], ["Si", 0.3333, 0.1667, 0.3858], ["Si", 0.5, 0.5, 0.3858], ["Si", 0.6667, 0.8333, 0.3858], ["Si", 0.5, 1.0, 0.3858], ["Si", 0.6667, 0.3333, 0.3858], ["Si", 0.8333, 0.6667, 0.3858], ["Si", 0.8333, 0.1667, 0.3858], ["C", 0.1667, 0.6667, 0.3717], ["C", 0.3333, 0.0, 0.3717], ["C", 0.1667, 0.1667, 0.3717], ["C", 0.3333, 0.5, 0.3717], ["C", 0.5, 0.8333, 0.3717], ["C", 0.5, 0.3333, 0.3717], ["C", 0.6667, 0.6667, 0.3717], ["C", 0.8333, 0.0, 0.3717], ["C", 0.6667, 0.1667, 0.3717], ["C", 0.8333, 0.5, 0.3717], ["C", 0.0, 0.8333, 0.3717], ["C", 0.0, 0.3333, 0.3717], ["H", 0.1667, 0.6667, 0.3479], ["H", 0.3333, 0.0, 0.3479], ["H", 0.1667, 0.1667, 0.3479], ["H", 0.3333, 0.5, 0.3479], ["H", 0.5, 0.8333, 0.3479], ["H", 0.5, 0.3333, 0.3479], ["H", 0.6667, 0.6667, 0.3479], ["H", 0.8333, 0.0, 0.3479], ["H", 0.6667, 0.1667, 0.3479], ["H", 0.8333, 0.5, 0.3479], ["H", 0.0, 0.8333, 0.3479], ["H", 0.0, 0.3333, 0.3479], ["Si", 0.9983, 0.499, 0.0002], ["Si", 0.1674, 0.8307, 0.0002], ["Si", 0.9991, 0.9973, 0.0003], ["Si", 0.1642, 0.3292, 0.0001], ["Si", 0.3336, 0.6656, 0.0006], ["Si", 0.3339, 0.166, 0.9997], ["Si", 0.4985, 0.5001, 0.0003], ["Si", 0.668, 0.8313, 0.0003], ["Si", 0.4977, 0.998, 0.9998], ["Si", 0.6629, 0.3296, 0.9995], ["Si", 0.8342, 0.6642, 0.9999], ["Si", 0.8349, 0.166, 0.9993], ["C", 0.1666, 0.6645, 0.0142], ["C", 0.3324, 0.9987, 0.0141], ["C", 0.1661, 0.1637, 0.0137], ["C", 0.3308, 0.4976, 0.0138], ["C", 0.5013, 0.8328, 0.0137], ["C", 0.499, 0.3336, 0.0139], ["C", 0.6679, 0.6652, 0.0139], ["C", 0.833, 0.9987, 0.0138], ["C", 0.6665, 0.1643, 0.013], ["C", 0.8305, 0.4969, 0.0136], ["C", 0.0004, 0.8314, 0.0136], ["C", 0.9993, 0.333, 0.0138], ["Si", 0.1667, 0.6661, 0.056], ["Si", 0.3329, 0.9997, 0.0559], ["Si", 0.1666, 0.1658, 0.0558], ["Si", 0.3324, 0.4993, 0.0559], ["Si", 0.5005, 0.8336, 0.0559], ["Si", 0.4998, 0.3336, 0.0558], ["Si", 0.6671, 0.6662, 0.056], ["Si", 0.833, 0.9997, 0.0559], ["Si", 0.6667, 0.1661, 0.0555], ["Si", 0.8323, 0.4992, 0.0558], ["Si", 0.0002, 0.8331, 0.0559], ["Si", 0.9998, 0.3334, 0.0558], ["C", 0.1667, 0.5, 0.0699], ["C", 0.3333, 0.8333, 0.0699], ["C", 0.1667, 1.0, 0.0699], ["C", 0.3333, 0.3333, 0.0699], ["C", 0.5, 0.6667, 0.0699], ["C", 0.5, 0.1667, 0.0699], ["C", 0.6667, 0.5, 0.0699], ["C", 0.8333, 0.8333, 0.0699], ["C", 0.6667, 1.0, 0.0699], ["C", 0.8333, 0.3333, 0.0699], ["C", 0.0, 0.6667, 0.0699], ["C", 0.0, 0.1667, 0.0699], ["Si", 0.1667, 0.5, 0.1121], ["Si", 0.3333, 0.8333, 0.1121], ["Si", 0.1667, 1.0, 0.1121], ["Si", 0.3333, 0.3333, 0.1121], ["Si", 0.5, 0.6667, 0.1121], ["Si", 0.5, 0.1667, 0.1121], ["Si", 0.6667, 0.5, 0.1121], ["Si", 0.8333, 0.8333, 0.1121], ["Si", 0.6667, 1.0, 0.1121], ["Si", 0.8333, 0.3333, 0.1121], ["Si", 0.0, 0.6667, 0.1121], ["Si", 0.0, 0.1667, 0.1121], ["C", 0.1667, 0.6667, 0.1261], ["C", 0.3333, 0.0, 0.1261], ["C", 0.1667, 0.1667, 0.1261], ["C", 0.3333, 0.5, 0.1261], ["C", 0.5, 0.8333, 0.1261], ["C", 0.5, 0.3333, 0.1261], ["C", 0.6667, 0.6667, 0.1261], ["C", 0.8333, 0.0, 0.1261], ["C", 0.6667, 0.1667, 0.1261], ["C", 0.8333, 0.5, 0.1261], ["C", 0.0, 0.8333, 0.1261], ["C", 0.0, 0.3333, 0.1261], ["Si", 0.1667, 0.6667, 0.1681], ["Si", 0.3333, 0.0, 0.1681], ["Si", 0.1667, 0.1667, 0.1681], ["Si", 0.3333, 0.5, 0.1681], ["Si", 0.5, 0.8333, 0.1681], ["Si", 0.5, 0.3333, 0.1681], ["Si", 0.6667, 0.6667, 0.1681], ["Si", 0.8333, 0.0, 0.1681], ["Si", 0.6667, 0.1667, 0.1681], ["Si", 0.8333, 0.5, 0.1681], ["Si", 0.0, 0.8333, 0.1681], ["Si", 0.0, 0.3333, 0.1681], ["C", 1.0, 0.5, 0.182], ["C", 0.1667, 0.8333, 0.182], ["C", 0.0, 0.0, 0.182], ["C", 0.1667, 0.3333, 0.182], ["C", 0.3333, 0.6667, 0.182], ["C", 0.3333, 0.1667, 0.182], ["C", 0.5, 0.5, 0.182], ["C", 0.6667, 0.8333, 0.182], ["C", 0.5, 1.0, 0.182], ["C", 0.6667, 0.3333, 0.182], ["C", 0.8333, 0.6667, 0.182], ["C", 0.8333, 0.1667, 0.182], ["Si", 1.0, 0.5, 0.2241], ["Si", 0.1667, 0.8333, 0.2241], ["Si", 0.0, 0.0, 0.2241], ["Si", 0.1667, 0.3333, 0.2241], ["Si", 0.3333, 0.6667, 0.2241], ["Si", 0.3333, 0.1667, 0.2241], ["Si", 0.5, 0.5, 0.2241], ["Si", 0.6667, 0.8333, 0.2241], ["Si", 0.5, 1.0, 0.2241], ["Si", 0.6667, 0.3333, 0.2241], ["Si", 0.8333, 0.6667, 0.2241], ["Si", 0.8333, 0.1667, 0.2241], ["C", 0.1667, 0.6667, 0.2382], ["C", 0.3333, 0.0, 0.2382], ["C", 0.1667, 0.1667, 0.2382], ["C", 0.3333, 0.5, 0.2382], ["C", 0.5, 0.8333, 0.2382], ["C", 0.5, 0.3333, 0.2382], ["C", 0.6667, 0.6667, 0.2382], ["C", 0.8333, 0.0, 0.2382], ["C", 0.6667, 0.1667, 0.2382], ["C", 0.8333, 0.5, 0.2382], ["C", 0.0, 0.8333, 0.2382], ["C", 0.0, 0.3333, 0.2382], ["H", 0.1667, 0.6667, 0.262], ["H", 0.3333, 0.0, 0.262], ["H", 0.1667, 0.1667, 0.262], ["H", 0.3333, 0.5, 0.262], ["H", 0.5, 0.8333, 0.262], ["H", 0.5, 0.3333, 0.262], ["H", 0.6667, 0.6667, 0.262], ["H", 0.8333, 0.0, 0.262], ["H", 0.6667, 0.1667, 0.262], ["H", 0.8333, 0.5, 0.262], ["H", 0.0, 0.8333, 0.262], ["H", 0.0, 0.3333, 0.262], ["O", 0.3768, 0.2467, 0.7978], ["O", 0.4574, 0.9261, 0.8229], ["Ta", 0.4958, 0.1888, 0.935], ["O", 0.4283, 0.1349, 0.751], ["Ta", 0.6803, 0.3202, 0.8816], ["O", 0.1653, 0.1967, 0.9093], ["O", 0.3896, 0.3083, 0.709], ["O", 0.3617, 0.5095, 0.9098], ["O", 0.336, 0.7087, 0.6491], ["O", 0.6673, 0.6986, 0.9146], ["O", 0.4918, 0.1853, 0.8522], ["O", 0.5051, 0.9386, 0.7552], ["O", 0.1495, 0.1397, 0.7526], ["O", 0.8974, 0.2835, 0.6927], ["O", 0.7282, 0.2004, 0.7396], ["Ta", 0.4876, 0.2803, 0.6772], ["Ta", 0.0093, 0.7364, 0.7193], ["O", 0.1505, 0.3105, 0.9641], ["O", 0.6278, 0.2013, 0.7982], ["Ta", 0.0513, 0.7877, 0.8039], ["O", 0.173, 0.6249, 0.781], ["O", 0.8738, 0.0043, 0.9144], ["Ta", 0.6945, 0.6658, 0.6739], ["O", 0.4802, 0.9939, 0.9632], ["O", 0.7601, 0.9735, 0.7322], ["O", 0.9024, 0.1872, 0.7783], ["O", 0.4663, 0.8021, 0.9163], ["O", 0.9632, 0.4799, 0.647], ["O", 0.9238, 0.5386, 0.7109], ["Ta", 0.4361, 0.0914, 0.8169], ["O", 0.9904, 0.5091, 0.9639], ["O", 0.7696, 0.2567, 0.8536], ["Ta", 0.9869, 0.1769, 0.6675], ["Ta", 0.8438, 0.8377, 0.9337], ["Ta", 0.5651, 0.8209, 0.8164], ["O", 0.0279, 0.7862, 0.7595], ["O", 0.7251, 0.5107, 0.8608], ["O", 0.9591, 0.4089, 0.8146], ["O", 0.3497, 0.6805, 0.9638], ["O", 0.3541, 0.0033, 0.9153], ["O", 0.8239, 0.1521, 0.6443], ["O", 0.4999, 0.9035, 0.7014], ["O", 0.8342, 0.6631, 0.6452], ["O", 0.0334, 0.3326, 0.9091], ["O", 0.603, 0.7002, 0.7064], ["Ta", 0.3442, 0.8701, 0.6713], ["O", 0.6726, 0.4791, 0.6888], ["O", 0.1523, 0.4708, 0.8616], ["O", 0.6619, 0.7603, 0.8416], ["Ta", 0.3357, 0.2507, 0.7511], ["O", 0.4908, 0.0036, 0.6447], ["Ta", 0.4979, 0.6571, 0.9356], ["Ta", 0.5668, 0.8114, 0.7365], ["O", 0.9613, 0.7814, 0.914], ["O", 0.6664, 0.3336, 0.6448], ["O", 0.8545, 0.168, 0.963], ["O", 0.1908, 0.7999, 0.7032], ["O", 0.1164, 0.7014, 0.8329], ["O", 0.1902, 0.8559, 0.646], ["O", 0.3107, 0.3476, 0.8522], ["O", 0.2323, 0.9653, 0.8069], ["O", 0.5724, 0.5277, 0.8112], ["Ta", 0.7969, 0.2127, 0.8125], ["O", 0.675, 0.8019, 0.6471], ["O", 0.3622, 0.6524, 0.7347], ["O", 0.3928, 0.0694, 0.6921], ["O", 0.4948, 0.5201, 0.9642], ["O", 0.5976, 0.7735, 0.7776], ["O", 0.6716, 0.8181, 0.9633], ["Ta", 0.5324, 0.079, 0.726], ["O", 0.9402, 0.8343, 0.8283], ["O", 0.1708, 0.8174, 0.9637], ["O", 0.9951, 0.0257, 0.6463], ["Ta", 0.824, 0.4042, 0.679], ["O", 0.881, 0.7724, 0.6985], ["O", 0.0766, 0.3809, 0.737], ["Ta", 0.2278, 0.5095, 0.7596], ["O", 0.3802, 0.6306, 0.8212], ["O", 0.856, 0.6029, 0.8021], ["Ta", 0.3266, 0.8385, 0.9344], ["Ta", 0.0042, 0.1867, 0.9355], ["O", 0.848, 0.6729, 0.9628], ["O", 0.1889, 0.4004, 0.8002], ["O", 0.9861, 0.9915, 0.9634], ["Ta", 0.1492, 0.5464, 0.8245], ["O", 0.8432, 0.4705, 0.9072], ["O", 0.3486, 0.1706, 0.9635], ["O", 0.5233, 0.5008, 0.6486], ["O", 0.157, 0.6831, 0.9151], ["Ta", 0.7529, 0.64, 0.8313], ["Ta", 0.3716, 0.4129, 0.8132], ["Ta", 0.8941, 0.1804, 0.7369], ["O", 0.3759, 0.4419, 0.7648], ["Ta", 0.9715, 0.6165, 0.9316], ["O", 0.6375, 0.2407, 0.6943], ["Ta", 0.2146, 0.3657, 0.8881], ["O", 0.1493, 0.3266, 0.6477], ["O", 0.0057, 0.1327, 0.7059], ["O", 0.6485, 0.1819, 0.9107], ["O", 0.5188, 0.3217, 0.9058], ["O", 0.7316, 0.0172, 0.8205], ["O", 0.6449, 0.3145, 0.9634], ["O", 0.3533, 0.1939, 0.6453]]}, "definitions": "The barrier for holes is the channel's valence edge less the insulator's, and that for electrons is the insulator's conduction edge less the channel's. By our own rule, the glass's valence edge passes over one filled level for every 20 anions, which in oxides usually puts it 0.2 to 0.7 eV under the highest, and with nitrogen can put it further. Its conduction edge passes over up to as many empty levels that are spread over fewer than ten atoms.", "notes_on_the_results": {"known_limit": "Against 12 measured cases on GaN and SiC, ten of this method's conduction edges were within about 0.8 eV, as often high as low. MgO's was about 3 eV too low, and that of an oxide of Al and Ti 1.5 eV too high. So a change in the barrier for electrons between insulators was no better than predicting none. "}, "run_times": ["r²SCAN and HSE06 on the channel's crystal (8 atoms): 8 s on 16 vCPUs (Intel Xeon).", "melt, quench and vibrations of the glass with PET-MAD, 6 runs (98 atoms): 900 to 1,981 s each on 4 vCPUs (AMD EPYC, Intel Xeon).", "r²SCAN relaxation of the glass in the DFT code, 6 runs (98 atoms): 135 to 507 s each on 16 vCPUs (AMD EPYC, Intel Xeon).", "levels of the glass in the DFT code, once with HSE06 and twice with dielectric-dependent PBE0, 6 runs (98 atoms): 205 to 414 s each on 16 vCPUs (AMD EPYC).", "melt and quench of the insulator on the channel with PET-MAD, 10 runs (271 atoms): 639 to 1,954 s each on 16 vCPUs (AMD EPYC, Intel Xeon).", "r²SCAN relaxation of the stack in the DFT code, 10 runs (367 atoms): 179 to 504 s each on 16 vCPUs (AMD EPYC, Intel Xeon)."]}